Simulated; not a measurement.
{"material": "MoTeS on HfSeS", "family": "stacked monolayers of transition-metal dichalcogenides", "design": {"first": "HfSeS", "second": "MoTeS"}, "what": "The band offsets of one monolayer on another. The barrier for an electron is the second sheet's conduction edge less the first's, and for a hole the first's valence edge less the second's. Where a sheet's two faces are of different elements, the one named last faces the other sheet. A polar sheet's free structure may be given either way up. No sheet's stability was tested. Structures are Cartesian, in Å.", "method": "Each free sheet is relaxed in r²SCAN+rVV10 within its structure type, after a rough relaxation in PBEsol. Its band edges against the vacuum are HSE06's, with r²SCAN's shift by spin–orbit coupling. A slightly strained common cell, relaxed in r²SCAN+rVV10, adds the dipole that joining makes. It stands for a twisted or incommensurate stack, on which the spacing and binding depend. The sheets' mixing of states and screening of each other are left out, as are excitons, and an alloy is one ordered cell. All is in VASP, without spin polarisation.", "check_against_measurements": {"summary": "Five measured barriers for electrons, all between dichalcogenides of Mo, W or Pt, were missed by 0.07 eV on average, and the difference between two that share a sheet by 0.13 eV, against 0.29 for predicting no change. Three are differences of excitons' energies that neglect their binding, so are probably too small (Baranowski 2017, Catanzaro 2023, Zhao 2024), one is converted from a valence offset (Li 2021, with Goryca 2019's gaps), and the only one from tunnelling spectra was missed by 0.26 eV (Zhang 2025). No polar sheet, no sheet of Zr, Hf or Pd, and no gap or binding energy was checked.", "properties": {"barrier for electrons": {"bar": "missed, with only five measured junctions and four independent changes, where it asks for six of each (their error in a change was 0.13 eV, against 0.29 for predicting none)", "least_change_taken_as_resolved": "0.3 eV"}}, "failed": {"barrier for holes": "an error in a change of 1.12 eV, against a bar of 0.35 and 1.07 for predicting no change, mostly through three doubtful measurements among nine"}}, "caution": "Some of these results are doubtful; see the notes after them.", "first": {"name": "HfSeS", "formula": "HfSeS", "structure_type": "octahedra, like CdI₂", "edges_against_the_facing_vacuum_eV": {"r2SCAN": {"valence": -6.076, "conduction": -4.917}, "HSE06": {"valence": -6.325, "conduction": -4.769}, "HSE06_with_spin_orbit_shift": {"valence": -6.178, "conduction": -4.767}}, "edges_in_this_cell's_zone": ["Γ", "M"], "gap_eV": 1.411, "least_direct_gap_eV": 2.289, "vacuum_rise_from_far_to_facing_side_eV": -0.069, "before_relaxing": {"symbols": ["S", "Hf", "Se"], "cell": [[3.6465, 0.0, 0.0], [-1.82325, 3.157962, 0.0], [0.0, 0.0, 17.129279]], "positions": [[-0.0, 2.105308, 7.0], [0.0, 0.0, 8.438812], [1.82325, 1.052654, 10.129279]]}, "relaxed": {"symbols": ["S", "Hf", "Se"], "cell": [[3.689182, 0.0, 0.0], [-1.844591, 3.194925, 0.0], [0.0, 0.0, 16.992775]], "positions": [[-0.0, 2.12995, 7.0], [-0.0, 0.0, 8.385896], [1.844591, 1.064975, 9.992775]]}}, "second": {"name": "MoTeS", "formula": "MoTeS", "structure_type": "trigonal prisms, like MoS₂", "edges_against_the_facing_vacuum_eV": {"r2SCAN": {"valence": -6.036, "conduction": -4.918}, "HSE06": {"valence": -6.316, "conduction": -4.807}, "HSE06_with_spin_orbit_shift": {"valence": -6.302, "conduction": -4.812}}, "edges_in_this_cell's_zone": ["0.06 Å⁻¹ from Γ", "K"], "gap_eV": 1.49, "least_direct_gap_eV": 1.747, "vacuum_rise_from_far_to_facing_side_eV": 1.564, "before_relaxing": {"symbols": ["S", "Mo", "Te"], "cell": [[3.1571, 0.0, 0.0], [-1.57855, 2.734129, 0.0], [0.0, 0.0, 17.622371]], "positions": [[-0.0, 1.822753, 7.0], [0.0, 0.0, 8.576602], [-0.0, 1.822753, 10.622371]]}, "relaxed": {"symbols": ["S", "Mo", "Te"], "cell": [[3.353592, 0.0, 0.0], [-1.676796, 2.904296, 0.0], [0.0, 0.0, 17.358721]], "positions": [[-0.0, 1.936197, 7.0], [-0.0, 0.0, 8.468787], [-0.0, 1.936197, 10.358721]]}}, "alignment": "type II, with electrons in MoTeS and holes in HfSeS, 1.39 eV apart", "barriers_from_first_into_second_eV": {"electron": -0.017, "hole": 0.096}, "stack": {"principal_strains": [[0.0155, 0.0155], [-0.0148, -0.0148]], "spacing_A": 3.334, "rigid_binding_meV_per_A2": 15.47, "rise_of_second_sheet_by_the_dipole_eV": 0.028, "before_relaxing": {"symbols": ["S", "Hf", "Se", "S", "Hf", "Se", "S", "Hf", "Se", "S", "Hf", "Se", "S", "Hf", "Se", "S", "Hf", "Se", "S", "Hf", "Se", "S", "Mo", "Te", "S", "Mo", "Te", "S", "Mo", "Te", "S", "Mo", "Te", "S", "Mo", "Te", "S", "Mo", "Te", "S", "Mo", "Te", "S", "Mo", "Te", "S", "Mo", "Te"], "cell": [[9.911853, 0.0, 0.0], [4.955927, 8.583916, 0.0], [0.0, 0.0, 23.753496]], "positions": [[9.911853, 5.722611, 9.992775], [8.495874, 7.357643, 8.606879], [7.787885, 5.313853, 7.0], [3.539948, 4.496337, 9.992775], [12.035822, 6.131369, 8.606879], [11.327832, 4.087579, 7.0], [7.079895, 3.270063, 9.992775], [5.663916, 4.905095, 8.606879], [4.955927, 2.861305, 7.0], [10.619843, 2.04379, 9.992775], [9.203864, 3.678821, 8.606879], [8.495874, 1.635032, 7.0], [4.247937, 0.817516, 9.992775], [2.831958, 2.452548, 8.606879], [2.123969, 0.408758, 7.0], [12.743811, 8.175158, 9.992775], [6.371906, 1.226274, 8.606879], [10.619843, 7.7664, 7.0], [6.371906, 6.948885, 9.992775], [0.0, 0.0, 8.606879], [4.247937, 6.540127, 7.0], [5.265926, 4.938843, 13.394775], [3.613951, 5.892611, 14.863562], [5.265926, 4.938843, 16.753496], [8.569877, 4.938843, 13.394775], [6.917902, 5.892611, 14.863562], [8.569877, 4.938843, 16.753496], [11.873828, 4.938843, 13.394775], [10.221853, 5.892611, 14.863562], [11.873828, 4.938843, 16.753496], [3.613951, 2.077537, 13.394775], [1.961976, 3.031305, 14.863562], [3.613951, 2.077537, 16.753496], [6.917902, 2.077537, 13.394775], [5.265927, 3.031305, 14.863562], [6.917902, 2.077537, 16.753496], [10.221853, 2.077537, 13.394775], [8.569878, 3.031305, 14.863562], [10.221853, 2.077537, 16.753496], [6.917902, 7.800148, 13.394775], [0.31, 0.17, 14.863562], [6.917902, 7.800148, 16.753496], [10.221853, 7.800148, 13.394775], [3.613951, 0.17, 14.863562], [10.221853, 7.800148, 16.753496], [13.525804, 7.800148, 13.394775], [6.917902, 0.17, 14.863562], [13.525804, 7.800148, 16.753496]]}, "relaxed": {"symbols": ["S", "Hf", "Se", "S", "Hf", "Se", "S", "Hf", "Se", "S", "Hf", "Se", "S", "Hf", "Se", "S", "Hf", "Se", "S", "Hf", "Se", "S", "Mo", "Te", "S", "Mo", "Te", "S", "Mo", "Te", "S", "Mo", "Te", "S", "Mo", "Te", "S", "Mo", "Te", "S", "Mo", "Te", "S", "Mo", "Te", "S", "Mo", "Te"], "cell": [[9.911853, 0.0, 0.0], [4.955927, 8.583916, 0.0], [0.0, 0.0, 23.677486]], "positions": [[9.913781, 5.723949, 9.948977], [8.496825, 7.357776, 8.588923], [7.789091, 5.31415, 7.001684], [3.539915, 4.49538, 9.94871], [12.035753, 6.131391, 8.588833], [11.328075, 4.089068, 7.001868], [7.080966, 3.274166, 9.94563], [5.664244, 4.904966, 8.588698], [4.955854, 2.861236, 7.0], [10.622963, 2.04323, 9.936498], [9.2035, 3.679937, 8.588255], [8.495526, 1.635157, 7.002396], [4.249022, 0.81529, 9.947672], [2.832687, 2.453522, 8.588307], [2.124689, 0.408374, 7.002171], [12.740078, 8.177698, 9.942124], [6.371078, 1.22596, 8.588443], [10.619264, 7.766135, 7.001483], [6.369698, 6.946477, 9.943984], [0.000401, -0.000379, 8.58786], [4.247975, 6.540286, 7.001999], [5.267872, 4.93908, 13.274506], [3.614146, 5.890529, 14.763278], [5.265882, 4.938679, 16.675238], [8.567687, 4.938085, 13.275638], [6.917585, 5.893272, 14.763189], [8.56947, 4.939129, 16.675818], [11.87097, 4.938692, 13.275194], [10.220711, 5.892408, 14.762667], [11.87352, 4.938922, 16.675691], [3.612374, 2.079742, 13.277362], [1.961554, 3.032293, 14.764871], [3.614115, 2.077806, 16.675773], [6.917153, 2.072471, 13.27985], [5.26588, 3.031628, 14.762471], [6.917381, 2.077339, 16.676101], [10.218085, 2.077331, 13.290695], [8.567161, 3.031664, 14.765505], [10.221528, 2.077772, 16.677486], [6.921022, 7.804309, 13.28214], [0.31078, 0.169697, 14.767332], [6.91835, 7.800183, 16.676565], [10.223232, 7.798807, 13.273142], [3.615832, 0.171561, 14.763774], [10.221817, 7.799935, 16.675674], [13.529521, 7.797371, 13.284442], [6.918216, 0.168079, 14.76449], [13.525706, 7.799525, 16.676763]]}}, "notes_on_the_results": {"warnings": ["One barrier is too near zero for this method to settle the type of alignment."]}, "run_times": ["r²SCAN+rVV10 relaxation of a free sheet in VASP, on 9×9 k-points (3 atoms): 1,118 s on 16 vCPUs (AMD EPYC).", "r²SCAN and HSE06 bands of a free sheet in VASP, on 12×12 k-points (3 atoms): 145 s on 16 vCPUs (Intel Xeon).", "r²SCAN bands of a free sheet with spin–orbit coupling in VASP, on 24×24 k-points (3 atoms): 318 s on 16 vCPUs (Intel Xeon).", "r²SCAN+rVV10 relaxation of a free sheet in VASP, on 10×10 k-points (3 atoms): 472 s on 16 vCPUs (Intel Xeon).", "r²SCAN and HSE06 bands of a free sheet in VASP, on 18×18 k-points (3 atoms): 262 s on 16 vCPUs (Intel Xeon).", "r²SCAN bands of a free sheet with spin–orbit coupling in VASP, on 36×36 k-points (3 atoms): 470 s on 16 vCPUs (Intel Xeon).", "r²SCAN+rVV10 search for the stack's spacing in VASP, on 3×3 k-points (48 atoms): 7,161 s on 16 vCPUs (Intel Xeon).", "r²SCAN+rVV10 relaxation of the stack in VASP, on 3×3 k-points (48 atoms): 3,017 s on 16 vCPUs (AMD EPYC).", "r²SCAN+rVV10 energy and dipole of the stack in VASP, on 3×3 k-points (48 atoms): 1,090 s on 16 vCPUs (AMD EPYC).", "r²SCAN+rVV10 energy and dipole of the stack's lower sheet in VASP, on 3×3 k-points (21 atoms): 474 s on 16 vCPUs (AMD EPYC).", "r²SCAN+rVV10 energy and dipole of the stack's upper sheet in VASP, on 3×3 k-points (27 atoms): 675 s on 16 vCPUs (AMD EPYC)."]}